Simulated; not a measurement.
{"formula": "BaPtIn4", "space_group": "Pmma", "property": "Bader charges", "method": {"name": "r²SCAN, with Bader's analysis of the density", "program": "our DFT code", "known_error": "In our tests on over 100 crystals, our DFT code's and VASP's mean charges of an element differed by 0.01 e in the median, and by about 0.3 e at most, in perchlorates, where our DFT code's match a calculation with all the electrons."}, "notes": ["Sites are numbered by element in the order of the structure's list, and are given only where an element's atoms differ by 0.05 e or more.", "A Bader charge is not an oxidation state: in a salt it's usually smaller, and in an alloy it also counts how the atoms share the space.", "Our own script averages the atoms' charges, and gives any maximum of the density on a bond between two like atoms of a non-metal or metalloid to those atoms.", "Electrons between the atoms, as in an electride, count as an atom's unless the density has a maximum there.", "The values leave out spin–orbit coupling."], "caution": "The crystal's structure or ground state is in some doubt; see the notes after the results.", "values": {"mean_charges_e": {"Ba": 1.22, "Pt": -1.36, "In": 0.04}, "charges_of_unlike_sites_e": {"In1": 0.32, "In2": -0.08, "In3": -0.05}, "mean_basin_volumes_Å3": {"Ba": 28.9, "Pt": 25.9, "In": 26.0}}, "structure": {"cell": {"a": 8.588, "b": 4.463, "c": 8.273}, "sites": [["Ba", "2e", 0.25, 0, 0.4016], ["Pt", "2e", 0.25, 0, 0.8145], ["In", "2a", 0, 0, 0], ["In", "2f", 0.25, 0.5, 0.0621], ["In", "4j", 0.0655, 0.5, 0.712]], "relaxed_in": "r²SCAN", "starting_structure": "a calculated one from the Alexandria database"}, "ground_state": {"method": "r²SCAN", "program": "our DFT code", "energy_above_hull_meV_per_atom": 53, "magnetic_order": "none"}, "notes_on_the_results": {"notes": ["The remaining notes are on the crystal's structure and ground state.", "Another structure of this formula, one built by analogy with a form of SrPtIn₄, in space group Cmcm, lies 35 meV per atom below the crystal."]}, "run_times": {"this_property": ["Our DFT code, r²SCAN single point with Bader charges (12 atoms, 300 k-points): 41 s on 16 vCPUs (Intel Xeon)."]}}